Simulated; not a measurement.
{"formula": "Sr3Rh2O7", "space_group": "I4/mmm", "property": "orbital make-up of the electronic states", "method": {"name": "r²SCAN, with Löwdin's projections of the states", "program": "our DFT code", "known_error": "In our tests on 61 crystals, our DFT code and VASP agreed within 0.05 eV on a centre and 1 point on a share nine times in ten, but another choice of orbitals often changes a share by 10 to 60% of itself, and typically moves a centre by 0.1 eV, or by 0.3 for an early metal's d and 0.7 for a metal's p."}, "notes": ["Our DFT code projects the states on free atoms' orbitals, made orthogonal by Löwdin's method, and our own script averages over energy, so counts and shares are approximate.", "A shell's centre is the mean energy of the middle 80% of its filled states, over all its element's atoms, and its marks are the means around their 10% and 90% points. Its count includes its share of the bonds, so a formally empty shell has one too.", "What a shell has below the lowest energy that is counted, as in the 2s bands of N, O and F, is left out, so its count can be short.", "Energies are from the Fermi level, and states are counted down to −12 eV. A shell may have gaps between its marks, so its centre is a mean and needn't be a level. Weight in a distant band can pull a mark far out, and the centre too.", "Densities of states are of both spins, and are converged to about 5%, except beside narrow peaks and in dips. Those at the Fermi level are averaged over about 0.1 eV, so beside a steep edge they take in its tail.", "The rest of the states lies in shells that aren't named, such as most elements' outer s, or in no orbital, as between the atoms. Most metals' empty p shells aren't projected on, so their neighbours' counts and shares take in part of that weight.", "The empty d shell of Sr is projected on for the shares, and not for the counts.", "The d shell of Sr is wide enough to take in part of the neighbours' states, so its weight at the Fermi level can be too high.", "The remaining notes are on the crystal's structure and ground state.", "Without a U, r²SCAN can turn an insulating oxide or halide with moments into a metal.", "r²SCAN can give a metal moments that are too large, or that the real one lacks, and can choose the wrong order."], "caution": "The crystal's structure or ground state is in some doubt; see the notes after the results.", "values": {"filled_shells": {"Rh 4d": {"electrons_per_atom": 6.9, "centre_eV": -3.93, "lower_mark_eV": -6.9, "upper_mark_eV": -0.5}, "O 2p": {"electrons_per_atom": 5.1, "centre_eV": -3.4, "lower_mark_eV": -6.3, "upper_mark_eV": -1.1}}, "states_at_the_fermi_level_per_eV_per_atom": 0.39, "mean_states_per_eV_per_atom_in_ranges_from_the_fermi_level": {"−1.5 to 0 eV": 0.54, "−0.3 to 0 eV": 0.47, "0 to 0.3 eV": 0.49, "0 to 1.5 eV": 0.22}, "shares_at_the_fermi_level_percent": {"Rh 4d": 55, "O 2p": 39, "Sr 4d": 4, "the rest": 3}, "states_at_the_fermi_level_per_eV_per_atom_of_its_element": {"Sr 4d": 0.056, "Rh 4d": 1.29, "O 2p": 0.26}}, "structure": {"cell": {"a": 3.902, "c": 20.579}, "sites": [["Sr", "2a", 0, 0, 0], ["Sr", "4e", 0, 0, 0.1846], ["Rh", "4e", 0, 0, 0.4007], ["O", "2b", 0, 0, 0.5], ["O", "4e", 0, 0, 0.3032], ["O", "8g", 0, 0.5, 0.0974]], "relaxed_in": "r²SCAN", "starting_structure": "a calculated one from the Alexandria database"}, "ground_state": {"method": "r²SCAN", "program": "our DFT code", "energy_above_hull_meV_per_atom": 36, "magnetic_order": "ferromagnetic", "kind_of_order_is_decided_in_this_method": false}, "notes_on_the_results": {"notes": ["Within 1.5 eV of the Fermi level the density of states, per eV and atom and averaged over about 0.1 eV, is highest (0.84) at −0.70 eV. It stays above half of that from −0.93 to −0.12 eV. Within 1.5 eV of the Fermi level it is lowest (0.12) at +0.65 eV.", "The remaining notes are on the crystal's structure and ground state.", "Another structure of this formula, one from the Materials Project in space group Ccce, lies 27 meV per atom below the crystal.", "The magnetic order is undecided, since the lowest states are too close to rank with confidence.", "The ground state leaves out spin–orbit coupling, which is strong on Rh, and can change or remove the moments, and with them the order and any gap."]}, "run_times": {"this_property": ["Our DFT code, r²SCAN single point with density of states, 2 runs (12 atoms, 9×9×9 k-mesh, 17×17×17 k-mesh for the density of states, spin-polarised): 47 to 56 s each on 16 vCPUs (AMD EPYC).", "Of these, the runs added for the analysis of the shells (methods run: r²SCAN) used 13 vCPU-minutes.", "Of these, the runs added for the analysis of the Fermi level (methods run: r²SCAN) used 15 vCPU-minutes.", "A calculation may also rest on runs that weren't added for it."]}}